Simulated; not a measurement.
{"formula": "In3PO4", "space_group": "P6_3", "property": "point defect", "of": {"defect": "O vacancy", "site": ["O", "2b", "1/3", "2/3", 0.1896]}, "method": {"name": "r²SCAN supercell at one k-point, searched from several starting structures in PBEsol, corrected for its size, and set against HSE06's band edges", "program": "VASP 6.6.1, with our DFT code for the band edges and the permittivity, and pydefect 0.10.1 for the correction", "known_error": "Seven anion vacancies' levels were 0.6 eV from measured ones on average; formation energies were 0.5 eV off for Schottky and Frenkel pairs, nearly all in halides, and a like calculation of neutral oxygen vacancies was 0.8 eV off."}, "notes": ["Charges from +2 to 0 were calculated, in a supercell of 48 atoms whose images lie 9.6 Å apart. There, at one mean-value k-point, away from Γ, VASP relaxed five defect structures with PBEsol, and then, with r²SCAN, the best at each charge that the defect held. A relaxation stops, often at its first step in the second functional, once it is predicted to gain under 4 meV more in the first or 8 meV in the second, and that gain is counted. One that runs out of steps may have up to 50 meV left. The size correction (after Kumagai and Oba) uses a static permittivity of 19.4 to 19.8 by axis. Of two sites it is on the one that is lowest at a charge of +2, by 0.05 eV in PBEsol. Its other charges were started only there, and on another site its levels may differ.", "The remaining notes are on the crystal's structure and ground state.", "The gap of an oxide of Zn, Cd, In or tetravalent Sn in r²SCAN is often half the real one."], "caution": "Some of these results are doubtful; see the notes after them.", "values": {"host_band_gap_eV": 1.18, "stable_charges": [0], "further_charges_may_be_stable": true, "transition_levels": [], "formation_energy_with_fermi_level_at_valence_band_top_eV": {"0": 1.3}, "formation_energy_with_fermi_level_in_mid_gap_eV": 1.3, "growth_for_these_energies": {"favours_the_defect": "most", "chemical_potentials_from_elements_at_0_K_eV": {"O": -3.21}, "in_equilibrium_with": ["the phases into which the crystal would decompose, in its place", "elemental In", "solid In₃(PO₄)₂ from the Materials Project", "solid InP from the Materials Project"]}, "opposite_growth": {"chemical_potentials_from_elements_at_0_K_eV": {"O": -3.19}, "in_equilibrium_with": ["the phases into which the crystal would decompose, in its place", "elemental In", "solid In₃(PO₄)₂ from the Materials Project", "solid In₂O(PO₄) from the Materials Project"], "adds_to_formation_energy_eV": 0.02}}, "structure": {"cell": {"a": 8.324, "c": 4.835}, "sites": [["In", "6c", 0.0871, 0.351, 0], ["P", "2b", "1/3", "2/3", 0.5107], ["O", "2b", "1/3", "2/3", 0.1896], ["O", "6c", 0.1319, 0.5513, 0.6177]], "relaxed_in": "r²SCAN", "starting_structure": "a calculated one, made by putting other elements into a structure from the Materials Project or the Crystallography Open Database and relaxing it with the learned potential PET-OMat"}, "ground_state": {"method": "r²SCAN", "program": "our DFT code", "energy_above_hull_meV_per_atom": 51, "magnetic_order": "none"}, "notes_on_the_results": {"notes": ["Aligned by the mean electrostatic potential, HSE06's valence-band top lies 0.13 eV below r²SCAN's, and its conduction-band bottom 0.12 eV above r²SCAN's, whose gap is 0.93 eV with the supercell's settings. Unless it is said below, a deep level stays put while those edges move, so its depth changes by that edge's shift.", "The defect is neutral at every Fermi level, with no level in the gap.", "At a charge of 0, its nearest P (at first 1.55 Å away) moves about 0.2 Å inwards.", "These energies put the crystal 51 meV per atom above its competing phases of other formulas, so it is taken as level with them, which narrows the chemical potentials' range or fixes them.", "No run was made at a negative charge, since the search stops where PBEsol shows no level of the defect's own for more electrons, so such a state isn't ruled out.", "At a charge of +2, the P that has lost its O may regain a fourth bond by sharing an anion from nearby. Two thirds of such vacancies relaxed to that form in our runs, but no starting structure had it, and this one may have missed it. Of eight that missed it and were repeated in a larger supercell, two reached it there, in zircon-type YVO₄ and ScVO₄, and their energies fell by 1.7 and 1.0 eV. So here the energy at +2 may be too high, and a level too low or missing.", "O₂ is taken as no richer than at 1000 K and 1 bar, and all else is at 0 K. No growth is in equilibrium with so unstable a crystal. Its own atoms' chemical potentials are on average 0.05 eV higher than those that are used, and one element's may be many times that, which would shift the formation energies, but not the levels."]}, "run_times": {"this_property": ["Our DFT code, r²SCAN single point (16 atoms, 45 k-points): 10 s on 4 vCPUs (Intel Xeon).", "Our DFT code, HSE06 single point with band energies (16 atoms, 96 k-points, bands at 4 k-points): 3.0 min on 16 vCPUs (AMD EPYC).", "Our DFT code, r²SCAN single point with band energies (16 atoms, 96 k-points, bands at 4 k-points): 21 s on 4 vCPUs (AMD EPYC).", "Our DFT code, r²SCAN DFPT Γ-point phonons, permittivity and Born charges with their ground state (16 atoms, 96 k-points, further k-points of its own for the field's response): 85 s on 16 vCPUs (AMD EPYC).", "pydefect, finite-size charge corrections, 4 runs: 2 to 3 s each on 4 vCPUs (AMD EPYC), summing to 10 s.", "Its runs, timed or not, include those on the perfect crystal, and any on an element, but not those behind its hull of competing phases."]}}